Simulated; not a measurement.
{"formula": "Mg30FeCrO32", "space_group": "Pmmm", "property": "electric field gradients and quadrupole couplings", "method": {"name": "r²SCAN+U (U = 2.5 eV on Fe and 1 eV on Cr)", "program": "dft", "known_error": "In our tests on 74 crystals, none a known magnet or with a U, 83 quadrupole couplings lay typically 10% from the measured ones, but small ones can be far off, and in four salts with nearly degenerate d orbitals Fe's Mössbauer splittings were mostly 1.6 to 3 times too large."}, "notes": ["The gradients are for atoms at rest. Vzz is the tensor's principal value of largest size. A coupling is the size of eQVzz/h, for the isotope's tabulated quadrupole moment Q (Stone, IAEA, INDC(NDS)-0833, 2021). A site's number counts its element's sites in the structure's order.", "The gradients are those of the magnetic state, whose order, uneven filling of the orbitals or slight distortion can give a site a gradient or an asymmetry that the structure's symmetry forbids. Where it makes a site's atoms differ, the largest is given. An NQR line leaves out the hyperfine field of that order, which would split it.", "The remaining notes are on the crystal's structure and ground state.", "In our tests on oxides, the gap in r²SCAN with a U missed measured ones by 0.5 eV on average, and was about as often too wide as too narrow.", "r²SCAN+U can choose the wrong magnetic order, or give one to a crystal that really has none.", "With a U, an order of the d orbitals can distort a crystal far more than it really does."], "caution": "Some of these results are doubtful; see the notes after them.", "values": {"sites": {"Mg1": {"Vzz_1e21_V_per_m2": 0.3, "asymmetry": 0.04, "Vzz_axis": "along c (towards a neighbouring O)", "isotope": "25Mg", "quadrupole_coupling_size_MHz": 1.47, "highest_NQR_line_MHz": 0.44}, "Mg2": {"Vzz_1e21_V_per_m2": -0.74, "asymmetry": 0.64, "Vzz_axis": "along b (towards a neighbouring O)", "isotope": "25Mg", "quadrupole_coupling_size_MHz": 3.56, "highest_NQR_line_MHz": 0.999}, "Mg3": {"Vzz_1e21_V_per_m2": -0.43, "asymmetry": 0.81, "Vzz_axis": "along b (towards a neighbouring O)", "isotope": "25Mg", "quadrupole_coupling_size_MHz": 2.09, "highest_NQR_line_MHz": 0.57}, "Mg4": {"Vzz_1e21_V_per_m2": -0.21, "asymmetry": 0.15, "Vzz_axis": "along a (towards a neighbouring O)", "isotope": "25Mg", "quadrupole_coupling_size_MHz": 0.992, "highest_NQR_line_MHz": 0.296}, "Mg5": {"Vzz_1e21_V_per_m2": -1.78, "asymmetry": 0.12, "Vzz_axis": "along c (towards a neighbouring O)", "isotope": "25Mg", "quadrupole_coupling_size_MHz": 8.57, "highest_NQR_line_MHz": 2.56}, "Mg6": {"Vzz_1e21_V_per_m2": -0.94, "asymmetry": 0.88, "Vzz_axis": "along c (towards a neighbouring O)", "isotope": "25Mg", "quadrupole_coupling_size_MHz": 4.54, "highest_NQR_line_MHz": 1.23}, "Mg7": {"Vzz_1e21_V_per_m2": 0.29, "asymmetry": 0.62, "Vzz_axis": "at 90° to its shortest bond (to O)", "isotope": "25Mg", "quadrupole_coupling_size_MHz": 1.37, "highest_NQR_line_MHz": 0.387}, "Mg8": {"Vzz_1e21_V_per_m2": 0.26, "asymmetry": 0.69, "Vzz_axis": "at 90° to its shortest bond (to O)", "isotope": "25Mg", "quadrupole_coupling_size_MHz": 1.26, "highest_NQR_line_MHz": 0.351}, "Mg9": {"Vzz_1e21_V_per_m2": -0.3, "asymmetry": 0.29, "Vzz_axis": "along a (towards a neighbouring O)", "isotope": "25Mg", "quadrupole_coupling_size_MHz": 1.44, "highest_NQR_line_MHz": 0.426}, "Mg10": {"Vzz_1e21_V_per_m2": 0.39, "asymmetry": 0.43, "Vzz_axis": "at 80° to its shortest bond (to O)", "isotope": "25Mg", "quadrupole_coupling_size_MHz": 1.9, "highest_NQR_line_MHz": 0.551}, "Mg11": {"Vzz_1e21_V_per_m2": -0.27, "asymmetry": 0.45, "Vzz_axis": "towards a neighbouring O", "isotope": "25Mg", "quadrupole_coupling_size_MHz": 1.29, "highest_NQR_line_MHz": 0.374}, "Mg12": {"Vzz_1e21_V_per_m2": -0.25, "asymmetry": 0.29, "Vzz_axis": "towards a neighbouring O", "isotope": "25Mg", "quadrupole_coupling_size_MHz": 1.2, "highest_NQR_line_MHz": 0.356}, "Fe": {"Vzz_1e21_V_per_m2": 16.6, "asymmetry": 0.06}, "Cr": {"Vzz_1e21_V_per_m2": 9.8, "asymmetry": 0.69, "isotope": "53Cr", "quadrupole_coupling_size_MHz": 35.5, "highest_NQR_line_MHz": 19.1}, "O1": {"Vzz_1e21_V_per_m2": 0.32, "asymmetry": 0.74, "isotope": "17O", "quadrupole_coupling_size_MHz": 0.2, "highest_NQR_line_MHz": 0.055}, "O2": {"Vzz_1e21_V_per_m2": -0.23, "asymmetry": 0.88, "isotope": "17O", "quadrupole_coupling_size_MHz": 0.142, "highest_NQR_line_MHz": 0.038}, "O3": {"Vzz_1e21_V_per_m2": 1.08, "asymmetry": 0.29, "isotope": "17O", "quadrupole_coupling_size_MHz": 0.666, "highest_NQR_line_MHz": 0.197}, "O4": {"Vzz_1e21_V_per_m2": 1.85, "asymmetry": 0.0, "isotope": "17O", "quadrupole_coupling_size_MHz": 1.15, "highest_NQR_line_MHz": 0.344}, "O5": {"Vzz_1e21_V_per_m2": 0.26, "asymmetry": 0.51, "isotope": "17O", "quadrupole_coupling_size_MHz": 0.159, "highest_NQR_line_MHz": 0.046}, "O6": {"Vzz_1e21_V_per_m2": 1.02, "asymmetry": 0.36, "isotope": "17O", "quadrupole_coupling_size_MHz": 0.634, "highest_NQR_line_MHz": 0.186}, "O7": {"Vzz_1e21_V_per_m2": 0.94, "asymmetry": 0.56, "isotope": "17O", "quadrupole_coupling_size_MHz": 0.582, "highest_NQR_line_MHz": 0.165}, "O8": {"Vzz_1e21_V_per_m2": 0.117, "asymmetry": 0.29, "isotope": "17O", "quadrupole_coupling_size_MHz": 0.073, "highest_NQR_line_MHz": 0.021}, "O9": {"Vzz_1e21_V_per_m2": 0.031, "asymmetry": 0.88, "isotope": "17O", "quadrupole_coupling_size_MHz": 0.019, "highest_NQR_line_MHz": 0.005}, "O10": {"Vzz_1e21_V_per_m2": -0.149, "asymmetry": 0.53, "isotope": "17O", "quadrupole_coupling_size_MHz": 0.092, "highest_NQR_line_MHz": 0.026}, "O11": {"Vzz_1e21_V_per_m2": 0.044, "asymmetry": 0.98, "isotope": "17O", "quadrupole_coupling_size_MHz": 0.027, "highest_NQR_line_MHz": 0.007}, "O12": {"Vzz_1e21_V_per_m2": 1.06, "asymmetry": 0.8, "isotope": "17O", "quadrupole_coupling_size_MHz": 0.656, "highest_NQR_line_MHz": 0.179}, "O13": {"Vzz_1e21_V_per_m2": -0.193, "asymmetry": 0.75, "isotope": "17O", "quadrupole_coupling_size_MHz": 0.12, "highest_NQR_line_MHz": 0.033}}}, "structure": {"cell": {"a": 8.384, "b": 8.439, "c": 8.48}, "sites": [["Mg", "1a", 0, 0, 0], ["Mg", "1b", 0.5, 0, 0], ["Mg", "1c", 0, 0, 0.5], ["Mg", "1d", 0.5, 0, 0.5], ["Mg", "1e", 0, 0.5, 0], ["Mg", "1h", 0.5, 0.5, 0.5], ["Mg", "4u", 0, 0.25, 0.2485], ["Mg", "4v", 0.5, 0.2504, 0.2498], ["Mg", "4w", 0.2501, 0, 0.25], ["Mg", "4x", 0.2492, 0.5, 0.2493], ["Mg", "4y", 0.2501, 0.2484, 0], ["Mg", "4z", 0.2501, 0.2485, 0.5], ["Fe", "1f", 0.5, 0.5, 0], ["Cr", "1g", 0, 0.5, 0.5], ["O", "2i", 0.2495, 0, 0], ["O", "2j", 0.2505, 0, 0.5], ["O", "2k", 0.2523, 0.5, 0], ["O", "2l", 0.2466, 0.5, 0.5], ["O", "2m", 0, 0.2482, 0], ["O", "2n", 0, 0.2448, 0.5], ["O", "2o", 0.5, 0.243, 0], ["O", "2p", 0.5, 0.2501, 0.5], ["O", "2q", 0, 0, 0.2497], ["O", "2r", 0, 0.5, 0.2364], ["O", "2s", 0.5, 0, 0.2511], ["O", "2t", 0.5, 0.5, 0.258], ["O", "8A", 0.25, 0.2505, 0.2501]], "relaxed_in": "r²SCAN+U (U = 2.5 eV on Fe and 1 eV on Cr)", "starting_structure": "a calculated one from the Materials Project"}, "ground_state": {"method": "r²SCAN+U", "program": "dft", "energy_above_hull_meV_per_atom": 30, "magnetic_order": "ferrimagnetic"}, "notes_on_the_results": {"notes": ["Where the asymmetry is near 1, Vzz's sign and axis say little.", "The remaining notes are on the crystal's structure and ground state.", "The crystal's relaxation began in space group P4/mmm with 64 atoms in the primitive cell, and didn't keep that symmetry.", "The lowest calculated mixture of competing phases rests on the fitted energy of Fe, with which that metal's compounds are usually off by 0.1 eV for each of its atoms, and seldom by over 0.3. Alloys and other metal-rich compounds of Fe are left out in r²SCAN+U, and one of them might lower the mixture.", "The electrons with a U may settle in several states, and this is the lowest that a search found in this cell."]}, "run_times": {"this_property": ["r²SCAN+U single point with electric field gradients (64 atoms, 96 k-points, spin-polarised): 2.3 min on 16 vCPUs (Intel Xeon)."]}}